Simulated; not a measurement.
{"material": "CaSi on GaN(0001)", "family": "contacts to nitride semiconductors", "design": {"semiconductor": "GaN", "face": "(0001)", "contact": "CaSi"}, "name": "CaSi on GaN(0001)", "semiconductor": "GaN", "semiconductor_face": "(0001)", "contact": "CaSi", "contact_structure": "CrB type", "contact_space_group": "Cmcm", "spin": "none, so any magnetic order is left out", "terminating_element": null, "segregated_element": null, "method": "Periodic cells of alternating semiconductor and contact, each with two interfaces and its own orientation of the contact, which takes the strain. The learned potential PET-MAD chose each cell's endings and arrangement. Our DFT code then relaxed all but the semiconductor's middle in r²SCAN (PAW, 480 eV). A barrier joins r²SCAN's Fermi level to the bulk's HSE06 band edges through the electrostatic potential in that middle, with spin–orbit coupling in the valence edge. It is the named face's, and the interface energy is the mean of that face's and the opposite one's. The interface energy is against the bulk semiconductor and the strained contact, whose strain energy is the learned potential's, at the chemical potentials given, which are in the middle of any range that is left free, and against the pure element for any added atoms. That with no reservoir has each cell at the potentials that favour it least, of those that the two crystals allow. A relaxation has settled once its forces are under 0.12 eV/Å and the next step promises under 0.03 eV, or once they are under 0.35 eV/Å and two steps have gained under 0.03 eV.", "check_against_measurements": {"summary": "This method failed its comparison with measurements on such contacts. Against published electron barriers of 13 contacts on GaN and AlN, it was 1.16 eV off (root mean square), though studies of n-type and p-type layers differ by more than that among themselves. Within one study, the difference between two contacts was 1.00 eV off, which is worse than the 0.42 eV of predicting none. AlGaN₂, BN, most compounds and interface energies are unchecked. That comparison came before the search was made to favour stoichiometric faces, and a rerun of most of its cases was still worse than predicting none. The calculated gaps of GaN and AlN are 3.15 and 5.61 eV, against a measured 3.43 (Liu et al., MRS Proceedings) and 6.02 (Physical Review B 82, 075208, 2010). So these values are this method's, and aren't known to be a real contact's.", "properties": {}}, "notes": ["on this polar face the barrier is rough, as the potential's slope in the semiconductor's middle is followed in a straight line to the face", "every interface is clean and at 0 K; the search lets the outer 3 to 4 Å of each crystal mix, which for a reactive metal can take up most or all of the contact, as that may be only 11 Å thick", "the search is short and can miss the lowest arrangement, and the barriers have no image lowering or band bending", "the k-mesh is shifted to leave out the zone's centre, so states at a band's very edge aren't sampled; a negative barrier means that the Fermi level lies in the band, and its size is rough", "VASP supplied the band edges' small steps from the k-mesh to the true extrema, and the spin–orbit shift", "in choosing the cells, any more or less N than a stoichiometric face has was priced at whichever end of the semiconductor's range of chemical potentials favours it least", "the search could add or remove outer atoms, so the element that meets the contact needn't be the one that usually ends this face"], "caution": "Some of these results are doubtful; see the notes after them.", "electron_barrier_eV": 0.99, "hole_barrier_eV": 2.16, "hse06_band_gap_eV": 3.15, "interface_energy_J_per_m2": 0.41, "interface_energy_with_no_reservoir_J_per_m2": 1.13, "values_are": "means over the cells", "cells_without_a_result": 0, "barrier_standard_error_eV": 0.31, "barrier_standard_error_is": "from these cells' scatter", "chemical_potentials_against_the_elements_eV": {"Ga": -0.65, "N": -0.65, "Ca": -0.61, "Si": -0.61}, "cells": [{"contact_face": "(001)", "contact_strains_percent": [2.1, -5.4], "area_angstrom2": 70.4, "formula": "Ca27Ga64N69Si21", "electron_barrier_eV": 0.22, "hole_barrier_eV": 2.93, "interface_energy_J_per_m2": 0.56, "rough_electron_barrier_at_the_opposite_face_eV": 0.62, "depth_of_the_deepest_atom_whose_bonding_differs_from_the_bulks_angstrom": 5.1, "k_mesh": [6, 2, 1], "largest_force_eV_per_angstrom": 0.164, "relaxation_settled": true, "thickest_mixed_layer_angstrom": 0.0, "contact_atoms": 48, "contact_atoms_over_3.6_angstrom_from_the_semiconductors": 32, "structure_from_the_learned_potential": {"lattice_angstrom": [[0.0, 5.523, 0.0], [-12.754, 0.0, 0.0], [-5.046, -0.599, 37.754]], "species": ["Ca", "Ca", "Ca", "Si", "Si", "Si", "Ca", "Ca", "Ca", "Ca", "Ca", "N", "N", "N", "N", "N", "N", "N", "N", "Ga", "Ga", "Ga", "Ga", "Ga", "Ga", "Ga", "Ga", "N", "N", "N", "N", "N", "N", "N", "N", "Ga", "Ga", "Ga", "Ga", "Ga", "Ga", "Ga", "Ga", "N", "N", "N", "N", "N", "N", "N", "N", "Ga", "Ga", "Ga", "Ga", "Ga", "Ga", "Ga", "Ga", "N", "N", "N", "N", "N", "N", "N", "N", "Ga", "Ga", "Ga", "Ga", "Ga", "Ga", "Ga", "Ga", "N", "N", "N", "N", "N", "N", "N", "N", "Ga", "Ga", "Ga", "Ga", "Ga", "Ga", "Ga", "Ga", "N", "N", "N", "N", "N", "N", "N", "N", "Ga", "Ga", "Ga", "Ga", "Ga", "Ga", "Ga", "Ga", "N", "N", "N", "N", "N", "N", "N", "N", "Ga", "Ga", "Ga", "Ga", "Ga", "Ga", "Ga", "Ga", "Ga", "Ga", "Ga", "N", "Ga", "N", "N", "N", "N", "N", "N", "Ga", "Ga", "Ga", "Ga", "N", "Ca", "Ca", "N", "N", "N", "Ca", "Si", "Si", "N", "Si", "N", "Ca", "Ca", "Ca", "Si", "Si", "Si", "Ca", "Si", "Si", "Si", "Ca", "Ca", "Ca", "Si", "Si", "Si", "Ca", "Ca", "Ca", "Si", "Si", "Si", "Ca", "Ca", "Ca", "Si", "Si", "Si", "Ca", "Ca", "Ca"], "cartesian_positions_angstrom": [[-1.005, 3.179, -15.318], [-9.417, 4.945, -15.19], [-5.19, 1.332, -15.018], [-3.937, 4.124, -15.012], [-8.102, 2.222, -14.943], [-12.32, 0.419, -14.775], [-9.646, 1.591, -12.497], [-6.64, 3.767, -12.461], [-1.523, 0.878, -12.423], [-12.281, 3.86, -12.374], [-3.296, 3.689, -12.272], [-1.559, 2.739, -10.88], [-4.817, 2.78, -10.823], [-8.015, 2.773, -10.809], [-3.14, 5.488, -10.801], [0.002, 5.5, -10.781], [-6.398, 5.468, -10.792], [-11.1, 2.783, -10.747], [-9.571, 0.099, -10.682], [-6.414, 1.784, -10.159], [-12.68, 1.824, -10.06], [-8.02, 4.635, -10.067], [-3.255, 1.785, -10.074], [-4.831, 4.634, -10.04], [-11.076, 4.66, -9.999], [-1.563, 4.567, -10.002], [-9.526, 1.904, -9.885], [-6.38, 1.839, -8.17], [-3.189, 1.832, -8.148], [-12.748, 1.839, -8.128], [-7.975, 4.605, -8.11], [-4.778, 4.606, -8.116], [-1.587, 4.586, -8.097], [-11.155, 4.61, -8.078], [-9.558, 1.86, -8.003], [-4.797, 2.755, -7.49], [-6.383, 0.014, -7.478], [-1.597, 2.742, -7.463], [-7.932, 2.778, -7.442], [-3.192, 5.516, -7.461], [-12.749, 0.004, -7.446], [-9.549, -0.005, -7.422], [-11.171, 2.774, -7.423], [-9.562, -0.002, -5.489], [-11.168, 2.764, -5.492], [-6.373, 0.004, -5.525], [-7.958, 2.765, -5.501], [-3.188, -0.0, -5.522], [-4.78, 2.758, -5.536], [-0.003, 0.002, -5.51], [-1.597, 2.756, -5.522], [-11.16, 4.607, -4.856], [-0.005, 1.841, -4.857], [-7.961, 4.606, -4.86], [-9.559, 1.847, -4.864], [-4.784, 4.599, -4.874], [-6.368, 1.84, -4.865], [-1.596, 4.6, -4.867], [-3.192, 1.84, -4.868], [-11.16, 4.602, -2.917], [0.0, 1.841, -2.917], [-7.971, 4.602, -2.917], [-9.565, 1.841, -2.917], [-4.783, 4.602, -2.917], [-6.377, 1.841, -2.917], [-1.594, 4.602, -2.917], [-3.188, 1.841, -2.917], [-9.565, 0.0, -2.277], [-11.16, 2.761, -2.277], [-6.377, 0.0, -2.277], [-7.971, 2.761, -2.277], [-3.188, 0.0, -2.277], [-4.783, 2.761, -2.277], [0.0, 0.0, -2.277], [-1.594, 2.761, -2.277], [-9.565, 0.0, -0.32], [-11.16, 2.761, -0.32], [-6.377, 0.0, -0.32], [-7.971, 2.761, -0.32], [-3.188, 0.0, -0.32], [-4.783, 2.761, -0.32], [0.0, 0.0, -0.32], [-1.594, 2.761, -0.32], [-11.16, 4.602, 0.32], [0.0, 1.841, 0.32], [-7.971, 4.602, 0.32], [-9.565, 1.841, 0.32], [-4.783, 4.602, 0.32], [-6.377, 1.841, 0.32], [-1.594, 4.602, 0.32], [-3.188, 1.841, 0.32], [-11.16, 4.602, 2.277], [0.0, 1.841, 2.277], [-7.971, 4.602, 2.277], [-9.565, 1.841, 2.277], [-4.783, 4.602, 2.277], [-6.377, 1.841, 2.277], [-1.594, 4.602, 2.277], [-3.188, 1.841, 2.277], [-9.565, 0.0, 2.917], [-11.16, 2.761, 2.917], [-6.377, 0.0, 2.917], [-7.971, 2.761, 2.917], [-3.188, 0.0, 2.917], [-4.783, 2.761, 2.917], [0.0, 0.0, 2.917], [-1.594, 2.761, 2.917], [-9.598, -0.006, 4.918], [-11.147, 2.744, 4.904], [-6.386, 0.043, 4.883], [-7.961, 2.741, 4.893], [-3.175, 0.015, 4.871], [-4.764, 2.789, 4.891], [-0.017, -0.03, 4.895], [-1.613, 2.747, 4.884], [-11.198, 4.576, 5.546], [-0.013, 1.823, 5.466], [-7.989, 4.591, 5.408], [-9.553, 1.836, 5.542], [-4.766, 4.624, 5.483], [-6.336, 1.905, 5.52], [-1.607, 4.571, 5.506], [-3.194, 1.843, 5.551], [-0.178, 5.543, 8.124], [-3.562, 5.221, 7.754], [-6.151, 5.422, 7.531], [-7.858, 4.565, 7.362], [-9.507, 5.41, 8.005], [-0.033, 1.806, 7.393], [-3.195, 1.659, 7.525], [-11.226, 4.544, 7.567], [-6.23, 1.833, 7.582], [-1.76, 4.48, 7.529], [-9.483, 1.812, 7.589], [-11.2, 2.63, 8.117], [-7.804, 2.767, 8.145], [-1.626, 2.61, 8.17], [-4.57, 2.31, 8.692], [-4.393, 4.181, 9.328], [-11.498, 4.596, 10.325], [-2.162, 4.701, 10.419], [-11.388, 2.334, 10.089], [-1.513, 2.549, 10.148], [-4.345, 1.245, 10.342], [-9.299, 1.642, 10.539], [-5.018, 5.23, 10.576], [-7.963, 4.251, 10.261], [-6.738, 5.334, 10.733], [-0.141, 1.579, 10.427], [-9.397, 5.014, 9.902], [-6.071, 2.401, 11.26], [-2.821, 1.744, 12.137], [-11.393, 3.163, 12.983], [-12.739, 0.442, 12.658], [-4.224, 4.312, 12.778], [-8.404, 2.501, 13.06], [-7.222, 5.231, 13.087], [-4.775, 0.036, 14.822], [-0.525, 1.774, 14.722], [-9.065, 3.685, 14.996], [-5.98, 2.715, 14.913], [-1.862, 4.531, 14.645], [-10.296, 0.807, 14.846], [-4.173, 4.233, 16.811], [-12.727, 0.494, 16.752], [-8.436, 2.35, 16.872], [-2.906, 1.527, 16.767], [-11.469, 3.328, 16.815], [-7.17, 5.213, 16.873], [-4.75, 0.01, 18.802], [-0.525, 1.801, 18.756], [-9.041, 3.651, 18.788], [-6.022, 2.688, 18.781], [-1.79, 4.502, 18.756], [-10.31, 0.797, 18.771], [-4.178, 4.216, 20.788], [-12.674, 0.472, 20.724], [-8.465, 2.33, 20.713], [-2.874, 1.466, 20.846], [-11.413, 3.286, 20.807], [-7.193, 5.159, 20.82]]}, "structure_relaxed_in_r2scan": {"lattice_angstrom": [[0.0, 5.523, 0.0], [-12.754, 0.0, 0.0], [-5.252, -1.058, 37.924]], "species": ["Ca", "Ca", "Ca", "Si", "Si", "Si", "Ca", "Ca", "Ca", "Ca", "Ca", "N", "N", "N", "N", "N", "N", "N", "N", "Ga", "Ga", "Ga", "Ga", "Ga", "Ga", "Ga", "Ga", "N", "N", "N", "N", "N", "N", "N", "N", "Ga", "Ga", "Ga", "Ga", "Ga", "Ga", "Ga", "Ga", "N", "N", "N", "N", "N", "N", "N", "N", "Ga", "Ga", "Ga", "Ga", "Ga", "Ga", "Ga", "Ga", "N", "N", "N", "N", "N", "N", "N", "N", "Ga", "Ga", "Ga", "Ga", "Ga", "Ga", "Ga", "Ga", "N", "N", "N", "N", "N", "N", "N", "N", "Ga", "Ga", "Ga", "Ga", "Ga", "Ga", "Ga", "Ga", "N", "N", "N", "N", "N", "N", "N", "N", "Ga", "Ga", "Ga", "Ga", "Ga", "Ga", "Ga", "Ga", "N", "N", "N", "N", "N", "N", "N", "N", "Ga", "Ga", "Ga", "Ga", "Ga", "Ga", "Ga", "Ga", "Ga", "Ga", "Ga", "N", "Ga", "N", "N", "N", "N", "N", "N", "Ga", "Ga", "Ga", "Ga", "N", "Ca", "Ca", "N", "N", "N", "Ca", "Si", "Si", "N", "Si", "N", "Ca", "Ca", "Ca", "Si", "Si", "Si", "Ca", "Si", "Si", "Si", "Ca", "Ca", "Ca", "Si", "Si", "Si", "Ca", "Ca", "Ca", "Si", "Si", "Si", "Ca", "Ca", "Ca", "Si", "Si", "Si", "Ca", "Ca", "Ca"], "cartesian_positions_angstrom": [[-1.077, 3.307, -15.304], [-9.48, 5.077, -15.319], [-5.294, 1.442, -15.099], [-4.106, 4.215, -14.996], [-8.205, 2.333, -15.002], [-12.372, 0.517, -14.874], [-9.639, 1.588, -12.527], [-6.626, 3.785, -12.504], [-1.482, 0.927, -12.468], [-12.147, 3.948, -12.497], [-3.23, 3.692, -12.304], [-1.596, 2.713, -10.768], [-4.807, 2.783, -10.82], [-8.012, 2.775, -10.802], [-3.139, 5.484, -10.779], [0.005, 5.497, -10.766], [-6.4, 5.469, -10.78], [-11.11, 2.788, -10.734], [-9.577, 0.097, -10.681], [-6.406, 1.79, -10.183], [-12.695, 1.832, -10.069], [-8.024, 4.634, -10.082], [-3.245, 1.784, -10.07], [-4.82, 4.629, -10.062], [-11.092, 4.657, -10.009], [-1.556, 4.563, -10.017], [-9.536, 1.902, -9.906], [-6.383, 1.838, -8.162], [-3.2, 1.827, -8.118], [-12.746, 1.837, -8.107], [-7.979, 4.604, -8.101], [-4.781, 4.601, -8.11], [-1.588, 4.59, -8.083], [-11.157, 4.609, -8.067], [-9.56, 1.859, -8.005], [-4.801, 2.752, -7.496], [-6.382, 0.01, -7.493], [-1.601, 2.741, -7.476], [-7.936, 2.774, -7.456], [-3.194, 5.511, -7.467], [-12.753, 0.002, -7.452], [-9.553, -0.004, -7.435], [-11.173, 2.771, -7.432], [-9.563, -0.001, -5.488], [-11.166, 2.763, -5.488], [-6.375, 0.003, -5.524], [-7.96, 2.764, -5.5], [-3.189, -0.003, -5.512], [-4.784, 2.759, -5.528], [-0.003, 0.0, -5.502], [-1.598, 2.755, -5.517], [-11.16, 4.606, -4.864], [-0.006, 1.84, -4.866], [-7.962, 4.605, -4.87], [-9.56, 1.846, -4.871], [-4.787, 4.599, -4.881], [-6.371, 1.838, -4.873], [-1.598, 4.597, -4.874], [-3.194, 1.839, -4.877], [-11.16, 4.602, -2.917], [0.0, 1.841, -2.917], [-7.971, 4.602, -2.917], [-9.565, 1.841, -2.917], [-4.783, 4.602, -2.917], [-6.377, 1.841, -2.917], [-1.594, 4.602, -2.917], [-3.188, 1.841, -2.917], [-9.565, 0.0, -2.277], [-11.16, 2.761, -2.277], [-6.377, 0.0, -2.277], [-7.971, 2.761, -2.277], [-3.188, 0.0, -2.277], [-4.783, 2.761, -2.277], [0.0, 0.0, -2.277], [-1.594, 2.761, -2.277], [-9.565, 0.0, -0.32], [-11.16, 2.761, -0.32], [-6.377, 0.0, -0.32], [-7.971, 2.761, -0.32], [-3.188, 0.0, -0.32], [-4.783, 2.761, -0.32], [0.0, 0.0, -0.32], [-1.594, 2.761, -0.32], [-11.16, 4.602, 0.32], [0.0, 1.841, 0.32], [-7.971, 4.602, 0.32], [-9.565, 1.841, 0.32], [-4.783, 4.602, 0.32], [-6.377, 1.841, 0.32], [-1.594, 4.602, 0.32], [-3.188, 1.841, 0.32], [-11.16, 4.602, 2.277], [0.0, 1.841, 2.277], [-7.971, 4.602, 2.277], [-9.565, 1.841, 2.277], [-4.783, 4.602, 2.277], [-6.377, 1.841, 2.277], [-1.594, 4.602, 2.277], [-3.188, 1.841, 2.277], [-9.565, 0.0, 2.917], [-11.16, 2.761, 2.917], [-6.377, 0.0, 2.917], [-7.971, 2.761, 2.917], [-3.188, 0.0, 2.917], [-4.783, 2.761, 2.917], [0.0, 0.0, 2.917], [-1.594, 2.761, 2.917], [-9.596, -0.004, 4.888], [-11.154, 2.746, 4.884], [-6.362, 0.043, 4.863], [-7.957, 2.744, 4.874], [-3.161, 0.018, 4.844], [-4.762, 2.805, 4.877], [-0.011, -0.028, 4.877], [-1.607, 2.747, 4.87], [-11.192, 4.576, 5.536], [-0.016, 1.821, 5.476], [-7.959, 4.606, 5.412], [-9.551, 1.843, 5.543], [-4.777, 4.646, 5.568], [-6.322, 1.893, 5.543], [-1.607, 4.572, 5.512], [-3.206, 1.843, 5.542], [-0.164, 5.506, 8.127], [-3.58, 5.19, 7.705], [-6.537, 5.651, 8.001], [-7.956, 4.602, 7.314], [-9.58, 5.432, 8.014], [-0.042, 1.774, 7.398], [-3.204, 1.639, 7.498], [-11.258, 4.531, 7.54], [-6.242, 1.938, 7.528], [-1.726, 4.461, 7.51], [-9.539, 1.824, 7.54], [-11.228, 2.635, 8.122], [-7.862, 2.842, 8.202], [-1.645, 2.583, 8.153], [-4.546, 2.344, 8.693], [-4.198, 4.173, 9.299], [-11.437, 4.61, 10.465], [-2.138, 4.626, 10.401], [-11.446, 2.333, 10.111], [-1.543, 2.462, 10.125], [-4.382, 1.265, 10.322], [-9.312, 1.752, 10.523], [-5.006, 5.207, 10.436], [-7.961, 4.337, 10.349], [-6.661, 5.42, 9.918], [-0.174, 1.527, 10.435], [-9.404, 5.105, 9.882], [-6.309, 2.166, 11.28], [-2.968, 1.715, 12.089], [-11.56, 2.853, 13.054], [-12.969, 0.24, 12.682], [-4.56, 4.226, 12.687], [-8.693, 1.922, 13.281], [-7.655, 4.738, 13.215], [-5.13, -0.292, 14.883], [-0.835, 1.53, 14.753], [-9.34, 3.234, 15.125], [-6.268, 2.362, 14.986], [-2.172, 4.314, 14.642], [-10.59, 0.413, 14.988], [-4.447, 3.909, 16.838], [-13.026, 0.205, 16.792], [-8.732, 2.006, 17.047], [-3.222, 1.207, 16.814], [-11.768, 3.008, 16.908], [-7.466, 4.858, 16.945], [-5.052, -0.361, 18.846], [-0.843, 1.457, 18.816], [-9.345, 3.313, 18.941], [-6.305, 2.342, 18.892], [-2.09, 4.172, 18.799], [-10.594, 0.472, 18.888], [-4.444, 3.862, 20.836], [-12.964, 0.162, 20.788], [-8.766, 2.007, 20.87], [-3.192, 1.125, 20.903], [-11.72, 2.962, 20.909], [-7.481, 4.812, 20.957]]}}, {"contact_face": "(010)", "contact_strains_percent": [6.5, -6.8], "area_angstrom2": 52.8, "formula": "Ca18Ga54N61Si17", "electron_barrier_eV": 1.63, "hole_barrier_eV": 1.52, "interface_energy_J_per_m2": -0.14, "rough_electron_barrier_at_the_opposite_face_eV": 1.5, "k_mesh": [4, 4, 1], "largest_force_eV_per_angstrom": 0.089, "relaxation_settled": true, "thickest_mixed_layer_angstrom": 1.9, "contact_atoms": 35, "contact_atoms_over_3.6_angstrom_from_the_semiconductors": 21, "structure_from_the_learned_potential": {"lattice_angstrom": [[-6.377, 0.0, 0.0], [1.594, -8.284, 0.0], [-0.529, -2.556, 39.856]], "species": ["Ca", "Ca", "Ca", "Ca", "Ca", "Ca", "Si", "Si", "N", "N", "N", "N", "N", "N", "Ga", "Ga", "Ga", "Ga", "Ga", "Ga", "N", "N", "N", "N", "N", "N", "Ga", "Ga", "Ga", "Ga", "Ga", "Ga", "N", "N", "N", "N", "N", "N", "Ga", "Ga", "Ga", "Ga", "Ga", "Ga", "N", "N", "N", "N", "N", "N", "Ga", "Ga", "Ga", "Ga", "Ga", "Ga", "N", "N", "N", "N", "N", "N", "Ga", "Ga", "Ga", "Ga", "Ga", "Ga", "N", "N", "N", "N", "N", "N", "Ga", "Ga", "Ga", "Ga", "Ga", "Ga", "N", "N", "N", "N", "N", "N", "Ga", "Ga", "Ga", "Ga", "Ga", "Ga", "Ga", "N", "Ga", "N", "N", "N", "N", "N", "Ga", "Ga", "Ga", "Ga", "Ga", "N", "N", "N", "N", "Ga", "N", "N", "Ga", "Ga", "Ga", "Ga", "Si", "Si", "N", "N", "N", "N", "N", "N", "Si", "Ca", "Ca", "Ca", "N", "Ca", "Ca", "Ca", "Si", "Si", "Si", "Si", "Si", "Si", "Ca", "Ca", "Ca", "Ca", "Ca", "Ca", "Si", "Si", "Si", "Si", "Si", "Si"], "cartesian_positions_angstrom": [[-4.826, -5.43, -15.612], [-1.167, -2.676, -15.384], [-2.073, -8.176, -15.362], [-4.748, -2.915, -12.883], [1.49, -7.92, -12.834], [-1.601, -5.379, -12.628], [-1.714, -2.323, -12.526], [-3.09, -0.306, -12.491], [-0.033, -5.535, -10.794], [-3.147, -5.526, -10.787], [-1.591, -2.722, -10.754], [-3.185, -0.03, -10.701], [-4.789, -2.77, -10.64], [-4.767, -8.258, -10.621], [-4.771, -6.39, -10.098], [0.018, -3.719, -10.085], [-3.208, -3.706, -10.077], [-4.819, -0.948, -10.034], [-1.594, -6.445, -10.005], [-1.541, -0.878, -9.997], [-4.781, -6.418, -8.116], [-0.016, -3.685, -8.121], [-3.172, -3.685, -8.116], [-1.591, -6.46, -8.081], [-4.773, -0.916, -8.08], [-1.595, -0.922, -8.067], [-4.783, -2.767, -7.484], [-4.772, -8.26, -7.469], [-3.19, -5.518, -7.462], [0.006, -5.518, -7.463], [-1.593, -2.769, -7.453], [-3.191, -0.01, -7.432], [-3.186, -5.521, -5.51], [-4.783, -2.766, -5.522], [0.0, -5.522, -5.511], [-1.593, -2.762, -5.505], [-3.187, -0.0, -5.492], [0.002, 0.005, -5.512], [-4.781, -6.441, -4.869], [0.003, -3.682, -4.87], [-1.593, -6.44, -4.867], [-3.19, -3.68, -4.87], [-4.785, -0.924, -4.871], [-1.588, -0.919, -4.868], [-4.783, -6.443, -2.917], [0.0, -3.682, -2.917], [-1.594, -6.443, -2.917], [-3.188, -3.682, -2.917], [-4.783, -0.92, -2.917], [-1.594, -0.92, -2.917], [-3.188, -5.522, -2.277], [-4.783, -2.761, -2.277], [0.0, -5.522, -2.277], [-1.594, -2.761, -2.277], [-3.188, 0.0, -2.277], [0.0, 0.0, -2.277], [-3.188, -5.522, -0.32], [-4.783, -2.761, -0.32], [0.0, -5.522, -0.32], [-1.594, -2.761, -0.32], [-3.188, 0.0, -0.32], [0.0, 0.0, -0.32], [-4.783, -6.443, 0.32], [0.0, -3.682, 0.32], [-1.594, -6.443, 0.32], [-3.188, -3.682, 0.32], [-4.783, -0.92, 0.32], [-1.594, -0.92, 0.32], [-4.783, -6.443, 2.277], [0.0, -3.682, 2.277], [-1.594, -6.443, 2.277], [-3.188, -3.682, 2.277], [-4.783, -0.92, 2.277], [-1.594, -0.92, 2.277], [-3.188, -5.522, 2.917], [-4.783, -2.761, 2.917], [0.0, -5.522, 2.917], [-1.594, -2.761, 2.917], [-3.188, 0.0, 2.917], [0.0, 0.0, 2.917], [-3.183, -5.524, 4.896], [-4.784, -2.762, 4.902], [-0.005, -5.521, 4.89], [-1.594, -2.756, 4.906], [-3.187, -0.003, 4.911], [-0.007, -0.008, 4.902], [-4.786, -6.441, 5.464], [-0.001, -3.685, 5.484], [-1.589, -6.442, 5.491], [-3.187, -3.682, 5.478], [-4.786, -0.921, 5.484], [-1.597, -0.922, 5.5], [-1.625, -8.278, 8.039], [-4.788, -6.438, 7.431], [-1.593, -2.792, 8.038], [-4.792, -0.918, 7.493], [-1.582, -6.447, 7.507], [-0.003, -3.685, 7.491], [-3.185, -3.681, 7.482], [-1.602, -0.927, 7.573], [-3.208, -5.534, 8.023], [-4.77, -8.24, 8.052], [-4.783, -2.764, 8.042], [0.029, -5.526, 8.072], [-1.56, -0.877, 10.434], [-3.224, -5.555, 9.975], [-4.782, -8.215, 10.048], [-4.772, -2.781, 10.018], [0.061, -5.534, 10.066], [-3.267, -3.781, 10.605], [-1.595, -2.795, 10.291], [-3.247, 0.003, 10.272], [-1.592, -6.321, 10.547], [-4.948, -1.011, 10.68], [0.119, -3.742, 10.709], [-4.745, -6.416, 10.832], [-3.293, -0.039, 12.278], [-1.596, -2.759, 12.335], [-2.826, -3.942, 12.585], [-4.724, -0.799, 12.602], [-1.687, -6.622, 12.494], [-4.582, -6.142, 12.764], [-0.062, -3.318, 12.625], [-1.905, -1.055, 12.527], [-3.019, -5.639, 13.235], [1.439, -8.228, 13.647], [-4.488, -2.734, 13.7], [-0.223, -5.322, 13.667], [-2.672, -5.754, 14.929], [-1.068, -2.425, 16.117], [-2.245, -7.944, 16.01], [-4.654, -5.277, 16.228], [-1.629, -5.151, 16.315], [-4.303, -2.435, 16.735], [0.963, -7.981, 16.709], [-2.86, -3.895, 18.095], [-5.643, -1.063, 18.229], [-0.472, -6.55, 18.045], [0.297, -3.827, 19.058], [-2.444, -1.073, 18.975], [-3.482, -6.623, 19.092], [-2.934, -3.846, 21.398], [-5.589, -1.092, 21.394], [-0.338, -6.595, 21.363], [0.239, -3.853, 22.118], [-2.414, -1.082, 22.111], [-3.501, -6.598, 22.143], [-1.075, -2.48, 23.612], [-2.148, -7.986, 23.609], [-4.827, -5.2, 23.633]]}, "structure_relaxed_in_r2scan": {"lattice_angstrom": [[-6.377, 0.0, 0.0], [1.594, -8.284, 0.0], [-0.581, -2.609, 39.956]], "species": ["Ca", "Ca", "Ca", "Ca", "Ca", "Ca", "Si", "Si", "N", "N", "N", "N", "N", "N", "Ga", "Ga", "Ga", "Ga", "Ga", "Ga", "N", "N", "N", "N", "N", "N", "Ga", "Ga", "Ga", "Ga", "Ga", "Ga", "N", "N", "N", "N", "N", "N", "Ga", "Ga", "Ga", "Ga", "Ga", "Ga", "N", "N", "N", "N", "N", "N", "Ga", "Ga", "Ga", "Ga", "Ga", "Ga", "N", "N", "N", "N", "N", "N", "Ga", "Ga", "Ga", "Ga", "Ga", "Ga", "N", "N", "N", "N", "N", "N", "Ga", "Ga", "Ga", "Ga", "Ga", "Ga", "N", "N", "N", "N", "N", "N", "Ga", "Ga", "Ga", "Ga", "Ga", "Ga", "Ga", "N", "Ga", "N", "N", "N", "N", "N", "Ga", "Ga", "Ga", "Ga", "Ga", "N", "N", "N", "N", "Ga", "N", "N", "Ga", "Ga", "Ga", "Ga", "Si", "Si", "N", "N", "N", "N", "N", "N", "Si", "Ca", "Ca", "Ca", "N", "Ca", "Ca", "Ca", "Si", "Si", "Si", "Si", "Si", "Si", "Ca", "Ca", "Ca", "Ca", "Ca", "Ca", "Si", "Si", "Si", "Si", "Si", "Si"], "cartesian_positions_angstrom": [[-4.818, -5.411, -15.648], [-1.194, -2.668, -15.361], [-2.035, -8.156, -15.328], [-4.737, -2.88, -12.911], [1.472, -7.896, -12.844], [-1.604, -5.369, -12.619], [-1.715, -2.353, -12.524], [-3.115, -0.256, -12.484], [-0.035, -5.535, -10.78], [-3.147, -5.536, -10.774], [-1.604, -2.723, -10.743], [-3.182, -0.034, -10.686], [-4.79, -2.771, -10.663], [-4.774, -8.269, -10.637], [-4.774, -6.396, -10.105], [0.02, -3.718, -10.093], [-3.216, -3.713, -10.083], [-4.82, -0.951, -10.041], [-1.592, -6.445, -10.002], [-1.544, -0.888, -9.988], [-4.782, -6.426, -8.114], [-0.015, -3.686, -8.12], [-3.178, -3.687, -8.114], [-1.592, -6.46, -8.076], [-4.777, -0.921, -8.08], [-1.593, -0.924, -8.061], [-4.785, -2.77, -7.483], [-4.772, -8.266, -7.467], [-3.192, -5.521, -7.465], [0.007, -5.521, -7.466], [-1.594, -2.773, -7.456], [-3.192, -0.014, -7.435], [-3.187, -5.521, -5.509], [-4.784, -2.765, -5.518], [0.0, -5.522, -5.51], [-1.594, -2.763, -5.504], [-3.188, -0.0, -5.491], [0.002, 0.005, -5.508], [-4.782, -6.441, -4.871], [0.002, -3.682, -4.872], [-1.594, -6.44, -4.87], [-3.19, -3.681, -4.872], [-4.786, -0.924, -4.872], [-1.59, -0.92, -4.87], [-4.783, -6.443, -2.917], [0.0, -3.682, -2.917], [-1.594, -6.443, -2.917], [-3.188, -3.682, -2.917], [-4.783, -0.92, -2.917], [-1.594, -0.92, -2.917], [-3.188, -5.522, -2.277], [-4.783, -2.761, -2.277], [0.0, -5.522, -2.277], [-1.594, -2.761, -2.277], [-3.188, 0.0, -2.277], [0.0, 0.0, -2.277], [-3.188, -5.522, -0.32], [-4.783, -2.761, -0.32], [0.0, -5.522, -0.32], [-1.594, -2.761, -0.32], [-3.188, 0.0, -0.32], [0.0, 0.0, -0.32], [-4.783, -6.443, 0.32], [0.0, -3.682, 0.32], [-1.594, -6.443, 0.32], [-3.188, -3.682, 0.32], [-4.783, -0.92, 0.32], [-1.594, -0.92, 0.32], [-4.783, -6.443, 2.277], [0.0, -3.682, 2.277], [-1.594, -6.443, 2.277], [-3.188, -3.682, 2.277], [-4.783, -0.92, 2.277], [-1.594, -0.92, 2.277], [-3.188, -5.522, 2.917], [-4.783, -2.761, 2.917], [0.0, -5.522, 2.917], [-1.594, -2.761, 2.917], [-3.188, 0.0, 2.917], [0.0, 0.0, 2.917], [-3.184, -5.522, 4.869], [-4.777, -2.756, 4.865], [0.008, -5.519, 4.867], [-1.583, -2.759, 4.872], [-3.185, 0.005, 4.875], [0.005, 0.007, 4.865], [-4.78, -6.441, 5.511], [0.016, -3.682, 5.512], [-1.584, -6.432, 5.51], [-3.184, -3.678, 5.498], [-4.786, -0.918, 5.508], [-1.583, -0.913, 5.506], [-1.597, -8.281, 8.056], [-4.777, -6.44, 7.464], [-1.576, -2.768, 8.056], [-4.793, -0.919, 7.46], [-1.576, -6.424, 7.463], [0.034, -3.685, 7.465], [-3.179, -3.68, 7.442], [-1.575, -0.91, 7.455], [-3.186, -5.517, 8.089], [-4.773, -8.264, 8.136], [-4.752, -2.755, 8.12], [0.024, -5.516, 8.136], [-1.624, -0.933, 10.578], [-3.184, -5.524, 10.032], [-4.786, -8.241, 10.119], [-4.71, -2.757, 10.082], [0.027, -5.506, 10.118], [-3.107, -3.709, 10.692], [-1.565, -2.769, 9.978], [-3.207, 0.002, 9.976], [-1.594, -6.465, 10.614], [-4.777, -0.909, 10.737], [0.034, -3.621, 10.706], [-4.746, -6.384, 10.827], [-3.239, -0.068, 13.117], [-1.532, -2.698, 13.163], [-2.764, -3.948, 12.661], [-4.699, -0.796, 12.65], [-1.741, -6.659, 12.54], [-4.587, -6.128, 12.84], [-0.058, -3.317, 12.573], [-1.918, -1.076, 12.473], [-3.013, -5.616, 13.252], [1.404, -8.285, 13.611], [-4.537, -2.762, 13.667], [-0.256, -5.323, 13.554], [-2.688, -5.698, 15.028], [-1.262, -2.332, 16.15], [-2.269, -7.948, 16.014], [-4.714, -5.303, 16.174], [-1.653, -5.133, 16.38], [-4.421, -2.444, 16.907], [1.056, -7.965, 16.971], [-2.972, -3.946, 18.171], [-5.71, -1.129, 18.453], [-0.567, -6.604, 18.136], [0.183, -3.89, 19.074], [-2.492, -1.125, 19.065], [-3.494, -6.655, 19.147], [-2.99, -3.881, 21.445], [-5.633, -1.137, 21.471], [-0.394, -6.63, 21.401], [0.192, -3.899, 22.22], [-2.453, -1.123, 22.23], [-3.555, -6.63, 22.24], [-1.11, -2.526, 23.712], [-2.202, -8.025, 23.699], [-4.882, -5.226, 23.726]]}}, {"contact_face": "(001)", "contact_strains_percent": [3.3, -6.5], "area_angstrom2": 70.4, "formula": "Ca26Ga64N69Si21", "electron_barrier_eV": 0.82, "hole_barrier_eV": 2.34, "interface_energy_J_per_m2": 0.74, "rough_electron_barrier_at_the_opposite_face_eV": 0.86, "depth_of_the_deepest_atom_whose_bonding_differs_from_the_bulks_angstrom": 5.2, "k_mesh": [4, 4, 1], "largest_force_eV_per_angstrom": 0.14, "relaxation_settled": false, "thickest_mixed_layer_angstrom": 2.1, "contact_atoms": 47, "contact_atoms_over_3.6_angstrom_from_the_semiconductors": 25, "structure_from_the_learned_potential": {"lattice_angstrom": [[-1.594, 8.284, 0.0], [-7.971, -2.761, 0.0], [-1.15, 0.214, 37.616]], "species": ["Ca", "Ca", "Si", "Si", "Si", "Ca", "Ca", "Ca", "Ca", "N", "N", "N", "N", "N", "N", "N", "N", "Ga", "Ga", "Ga", "Ga", "Ga", "Ga", "Ga", "Ga", "N", "N", "N", "N", "N", "N", "N", "N", "Ga", "Ga", "Ga", "Ga", "Ga", "Ga", "Ga", "Ga", "N", "N", "N", "N", "N", "N", "N", "N", "Ga", "Ga", "Ga", "Ga", "Ga", "Ga", "Ga", "Ga", "N", "N", "N", "N", "N", "N", "N", "N", "Ga", "Ga", "Ga", "Ga", "Ga", "Ga", "Ga", "Ga", "N", "N", "N", "N", "N", "N", "N", "N", "Ga", "Ga", "Ga", "Ga", "Ga", "Ga", "Ga", "Ga", "N", "N", "N", "N", "N", "N", "N", "N", "Ga", "Ga", "Ga", "Ga", "Ga", "Ga", "Ga", "Ga", "N", "N", "N", "N", "N", "N", "N", "N", "Ga", "Ga", "Ga", "Ga", "Ga", "Ga", "Ga", "Ga", "Ga", "Ga", "Ga", "Ga", "N", "N", "Ga", "N", "N", "N", "N", "Ga", "Ga", "N", "N", "Ga", "Ca", "Ca", "Ca", "N", "N", "N", "Si", "Ca", "Ca", "Si", "Si", "N", "N", "Ca", "Ca", "Ca", "Si", "Si", "Si", "Ca", "Ca", "Ca", "Si", "Si", "Si", "Si", "Si", "Si", "Ca", "Ca", "Ca", "Ca", "Ca", "Ca", "Si", "Si", "Si", "Si", "Si", "Si", "Ca", "Ca", "Ca"], "cartesian_positions_angstrom": [[-8.157, 0.758, -12.602], [-4.737, 6.703, -12.616], [-5.533, 0.7, -14.09], [-3.375, 4.443, -14.096], [-0.648, 0.367, -14.159], [-5.919, 3.422, -12.723], [-3.032, 1.757, -12.584], [-6.437, -1.756, -12.285], [-1.698, 6.454, -12.282], [-6.33, 5.528, -10.932], [-7.951, 2.719, -10.933], [-4.757, 2.749, -10.77], [-9.504, 5.489, -10.692], [-1.625, 2.737, -10.755], [-3.181, 0.043, -10.757], [-6.46, -0.053, -10.716], [-3.182, 5.625, -10.713], [-6.353, 1.793, -10.112], [-4.727, 4.611, -10.112], [-1.635, 4.571, -10.06], [-4.773, -0.864, -10.061], [-8.037, -0.955, -9.981], [-7.891, 4.558, -10.056], [-3.19, 7.443, -9.981], [-3.216, 1.859, -9.929], [-4.779, 4.609, -8.149], [-6.38, 1.838, -8.15], [-7.938, 4.587, -8.128], [-1.588, 4.602, -8.124], [-4.778, -0.922, -8.125], [-7.986, -0.928, -8.061], [-3.188, 7.384, -8.061], [-3.196, 1.848, -8.035], [-3.19, 5.525, -7.471], [-6.377, 0.004, -7.471], [-7.96, 2.749, -7.469], [-6.357, 5.523, -7.468], [-9.543, 5.513, -7.446], [-4.81, 2.78, -7.461], [-1.592, 2.772, -7.423], [-3.195, -0.003, -7.423], [-6.373, 0.002, -5.522], [-7.97, 2.759, -5.524], [-3.192, -0.0, -5.492], [-4.791, 2.767, -5.516], [-6.372, 5.524, -5.522], [0.011, -0.006, -5.505], [-1.592, 2.765, -5.492], [-3.187, 5.521, -5.521], [-7.964, -0.922, -4.866], [-1.593, 4.608, -4.863], [-4.786, -0.922, -4.863], [-6.378, 1.84, -4.867], [-7.962, 4.598, -4.866], [-3.184, 7.362, -4.866], [-3.194, 1.847, -4.864], [-4.78, 4.605, -4.867], [-7.971, -0.92, -2.917], [-1.594, 4.602, -2.917], [-4.783, -0.92, -2.917], [-6.377, 1.841, -2.917], [-7.971, 4.602, -2.917], [-3.188, 7.363, -2.917], [-3.188, 1.841, -2.917], [-4.783, 4.602, -2.917], [-6.377, 0.0, -2.277], [-7.971, 2.761, -2.277], [-3.188, 0.0, -2.277], [-4.783, 2.761, -2.277], [-6.377, 5.522, -2.277], [0.0, 0.0, -2.277], [-1.594, 2.761, -2.277], [-3.188, 5.522, -2.277], [-6.377, 0.0, -0.32], [-7.971, 2.761, -0.32], [-3.188, 0.0, -0.32], [-4.783, 2.761, -0.32], [-6.377, 5.522, -0.32], [0.0, 0.0, -0.32], [-1.594, 2.761, -0.32], [-3.188, 5.522, -0.32], [-7.971, -0.92, 0.32], [-1.594, 4.602, 0.32], [-4.783, -0.92, 0.32], [-6.377, 1.841, 0.32], [-7.971, 4.602, 0.32], [-3.188, 7.363, 0.32], [-3.188, 1.841, 0.32], [-4.783, 4.602, 0.32], [-7.971, -0.92, 2.277], [-1.594, 4.602, 2.277], [-4.783, -0.92, 2.277], [-6.377, 1.841, 2.277], [-7.971, 4.602, 2.277], [-3.188, 7.363, 2.277], [-3.188, 1.841, 2.277], [-4.783, 4.602, 2.277], [-6.377, 0.0, 2.917], [-7.971, 2.761, 2.917], [-3.188, 0.0, 2.917], [-4.783, 2.761, 2.917], [-6.377, 5.522, 2.917], [0.0, 0.0, 2.917], [-1.594, 2.761, 2.917], [-3.188, 5.522, 2.917], [-6.399, 0.038, 4.811], [-7.964, 2.754, 4.9], [-3.173, -0.04, 4.897], [-4.776, 2.768, 5.014], [-6.384, 5.532, 4.843], [-0.063, -0.008, 4.814], [-1.58, 2.763, 4.984], [-3.176, 5.52, 4.951], [-7.895, -0.969, 5.428], [-1.569, 4.641, 5.565], [-4.807, -0.921, 5.544], [-6.414, 1.815, 5.542], [-7.978, 4.617, 5.5], [-3.182, 7.36, 5.606], [-3.167, 1.767, 5.476], [-4.824, 4.686, 5.534], [-4.691, 2.805, 7.677], [-1.329, 2.599, 7.68], [-3.196, 5.394, 8.235], [-8.894, 5.2, 7.561], [-7.688, -1.093, 7.478], [-4.85, 4.674, 7.565], [-5.776, -0.422, 7.635], [-3.067, 1.766, 7.593], [-3.008, 7.294, 7.666], [-6.242, 1.703, 7.64], [-1.474, 4.516, 7.668], [-2.844, 0.051, 8.603], [-7.821, 2.468, 8.62], [-7.898, 4.403, 9.078], [-4.534, -0.861, 9.141], [-6.167, 5.369, 9.09], [-2.112, 7.258, 10.022], [-5.38, 1.278, 10.061], [-2.035, 3.337, 10.662], [-2.162, 0.735, 10.416], [-7.751, 1.683, 10.421], [-3.286, 5.293, 10.244], [-4.684, 4.438, 10.916], [-3.839, -0.86, 11.528], [-7.558, 3.93, 11.566], [-1.148, 0.857, 11.859], [-7.427, 0.753, 11.838], [-1.522, 7.945, 12.106], [-5.796, 0.309, 12.094], [-2.703, 6.323, 13.46], [-6.884, -1.405, 13.537], [-5.068, 2.172, 13.477], [-5.656, 5.251, 13.535], [-8.171, 1.84, 13.801], [-2.388, 0.862, 13.844], [-7.573, 4.004, 15.586], [-3.946, -0.744, 15.592], [-1.864, 3.079, 15.642], [-0.939, 0.13, 15.628], [-6.821, 0.988, 15.622], [-4.536, 4.607, 15.573], [-2.165, 0.778, 17.608], [-7.989, 1.724, 17.608], [-5.832, 5.341, 17.57], [-4.957, 2.381, 17.596], [-2.83, 6.097, 17.566], [-7.108, -1.26, 17.596], [-7.626, 3.96, 19.618], [-4.036, -0.719, 19.556], [-1.81, 3.146, 19.584], [-0.882, 0.049, 19.533], [-6.758, 0.974, 19.596], [-4.603, 4.675, 19.59], [-2.308, 0.839, 21.252], [-7.893, 1.727, 21.646], [-5.827, 5.3, 21.642], [-4.871, 2.355, 21.612], [-2.839, 6.24, 21.727], [-7.236, -1.336, 21.731]]}, "structure_relaxed_in_r2scan": {"lattice_angstrom": [[-1.594, 8.284, 0.0], [-7.971, -2.761, 0.0], [-1.052, 0.108, 37.695]], "species": ["Ca", "Ca", "Si", "Si", "Si", "Ca", "Ca", "Ca", "Ca", "N", "N", "N", "N", "N", "N", "N", "N", "Ga", "Ga", "Ga", "Ga", "Ga", "Ga", "Ga", "Ga", "N", "N", "N", "N", "N", "N", "N", "N", "Ga", "Ga", "Ga", "Ga", "Ga", "Ga", "Ga", "Ga", "N", "N", "N", "N", "N", "N", "N", "N", "Ga", "Ga", "Ga", "Ga", "Ga", "Ga", "Ga", "Ga", "N", "N", "N", "N", "N", "N", "N", "N", "Ga", "Ga", "Ga", "Ga", "Ga", "Ga", "Ga", "Ga", "N", "N", "N", "N", "N", "N", "N", "N", "Ga", "Ga", "Ga", "Ga", "Ga", "Ga", "Ga", "Ga", "N", "N", "N", "N", "N", "N", "N", "N", "Ga", "Ga", "Ga", "Ga", "Ga", "Ga", "Ga", "Ga", "N", "N", "N", "N", "N", "N", "N", "N", "Ga", "Ga", "Ga", "Ga", "Ga", "Ga", "Ga", "Ga", "Ga", "Ga", "Ga", "Ga", "N", "N", "Ga", "N", "N", "N", "N", "Ga", "Ga", "N", "N", "Ga", "Ca", "Ca", "Ca", "N", "N", "N", "Si", "Ca", "Ca", "Si", "Si", "N", "N", "Ca", "Ca", "Ca", "Si", "Si", "Si", "Ca", "Ca", "Ca", "Si", "Si", "Si", "Si", "Si", "Si", "Ca", "Ca", "Ca", "Ca", "Ca", "Ca", "Si", "Si", "Si", "Si", "Si", "Si", "Ca", "Ca", "Ca"], "cartesian_positions_angstrom": [[-8.391, 0.698, -12.851], [-4.809, 6.966, -12.945], [-5.675, 0.794, -14.062], [-3.52, 4.534, -14.051], [-0.742, 0.438, -14.074], [-6.044, 3.502, -12.607], [-3.225, 1.876, -12.565], [-6.461, -1.706, -12.274], [-1.769, 6.45, -12.271], [-6.354, 5.524, -10.904], [-7.963, 2.736, -10.908], [-4.765, 2.753, -10.745], [-9.521, 5.496, -10.679], [-1.639, 2.747, -10.753], [-3.2, 0.049, -10.765], [-6.446, -0.061, -10.67], [-3.166, 5.61, -10.656], [-6.371, 1.784, -10.127], [-4.73, 4.63, -10.126], [-1.617, 4.571, -10.055], [-4.765, -0.886, -10.067], [-8.048, -0.939, -9.997], [-7.917, 4.568, -10.049], [-3.217, 7.44, -10.001], [-3.209, 1.852, -9.927], [-4.785, 4.61, -8.136], [-6.384, 1.838, -8.138], [-7.949, 4.587, -8.107], [-1.585, 4.6, -8.102], [-4.777, -0.926, -8.109], [-7.994, -0.927, -8.055], [-3.195, 7.387, -8.057], [-3.199, 1.846, -8.024], [-3.192, 5.526, -7.485], [-6.38, 0.001, -7.486], [-7.96, 2.748, -7.466], [-6.362, 5.521, -7.47], [-9.554, 5.515, -7.454], [-4.814, 2.78, -7.472], [-1.595, 2.771, -7.424], [-3.198, -0.005, -7.425], [-6.376, 0.001, -5.52], [-7.969, 2.759, -5.512], [-3.192, -0.001, -5.485], [-4.793, 2.768, -5.513], [-6.376, 5.524, -5.514], [0.008, -0.004, -5.501], [-1.598, 2.765, -5.485], [-3.19, 5.52, -5.52], [-7.968, -0.92, -4.871], [-1.596, 4.609, -4.868], [-4.789, -0.921, -4.868], [-6.378, 1.838, -4.871], [-7.966, 4.599, -4.87], [-3.185, 7.36, -4.871], [-3.198, 1.846, -4.868], [-4.783, 4.605, -4.872], [-7.971, -0.92, -2.917], [-1.594, 4.602, -2.917], [-4.783, -0.92, -2.917], [-6.377, 1.841, -2.917], [-7.971, 4.602, -2.917], [-3.188, 7.363, -2.917], [-3.188, 1.841, -2.917], [-4.783, 4.602, -2.917], [-6.377, 0.0, -2.277], [-7.971, 2.761, -2.277], [-3.188, 0.0, -2.277], [-4.783, 2.761, -2.277], [-6.377, 5.522, -2.277], [0.0, 0.0, -2.277], [-1.594, 2.761, -2.277], [-3.188, 5.522, -2.277], [-6.377, 0.0, -0.32], [-7.971, 2.761, -0.32], [-3.188, 0.0, -0.32], [-4.783, 2.761, -0.32], [-6.377, 5.522, -0.32], [0.0, 0.0, -0.32], [-1.594, 2.761, -0.32], [-3.188, 5.522, -0.32], [-7.971, -0.92, 0.32], [-1.594, 4.602, 0.32], [-4.783, -0.92, 0.32], [-6.377, 1.841, 0.32], [-7.971, 4.602, 0.32], [-3.188, 7.363, 0.32], [-3.188, 1.841, 0.32], [-4.783, 4.602, 0.32], [-7.971, -0.92, 2.277], [-1.594, 4.602, 2.277], [-4.783, -0.92, 2.277], [-6.377, 1.841, 2.277], [-7.971, 4.602, 2.277], [-3.188, 7.363, 2.277], [-3.188, 1.841, 2.277], [-4.783, 4.602, 2.277], [-6.377, 0.0, 2.917], [-7.971, 2.761, 2.917], [-3.188, 0.0, 2.917], [-4.783, 2.761, 2.917], [-6.377, 5.522, 2.917], [0.0, 0.0, 2.917], [-1.594, 2.761, 2.917], [-3.188, 5.522, 2.917], [-6.395, 0.047, 4.805], [-7.943, 2.759, 4.89], [-3.179, -0.028, 4.886], [-4.778, 2.758, 4.916], [-6.387, 5.526, 4.832], [-0.06, -0.004, 4.803], [-1.584, 2.755, 4.961], [-3.163, 5.523, 4.917], [-7.89, -0.964, 5.418], [-1.55, 4.636, 5.55], [-4.802, -0.927, 5.539], [-6.37, 1.838, 5.591], [-7.977, 4.618, 5.525], [-3.191, 7.36, 5.589], [-3.208, 1.785, 5.535], [-4.816, 4.638, 5.519], [-4.67, 2.878, 8.142], [-1.338, 2.584, 7.638], [-3.199, 5.374, 8.157], [-8.97, 5.189, 7.586], [-7.676, -1.091, 7.462], [-4.844, 4.678, 7.446], [-5.787, -0.37, 7.627], [-3.06, 1.756, 7.556], [-2.994, 7.284, 7.64], [-6.213, 1.694, 7.621], [-1.463, 4.5, 7.612], [-2.844, 0.047, 8.585], [-7.81, 2.43, 8.602], [-7.954, 4.382, 9.068], [-4.55, -0.91, 9.118], [-6.194, 5.327, 8.93], [-2.149, 7.114, 10.058], [-5.418, 1.138, 10.106], [-2.033, 3.25, 10.571], [-2.201, 0.62, 10.438], [-7.797, 1.636, 10.437], [-3.326, 5.168, 10.147], [-4.71, 4.087, 10.499], [-3.879, -1.026, 11.532], [-7.528, 3.92, 11.589], [-1.192, 0.786, 11.871], [-7.48, 0.708, 11.873], [-1.568, 7.874, 12.136], [-5.854, 0.228, 12.153], [-2.765, 6.293, 13.55], [-6.979, -1.424, 13.612], [-5.118, 2.196, 13.48], [-5.789, 5.31, 13.814], [-8.214, 1.823, 13.864], [-2.432, 0.854, 13.894], [-7.675, 4.002, 15.707], [-4.044, -0.692, 15.709], [-1.947, 3.084, 15.731], [-1.031, 0.114, 15.714], [-6.891, 1.016, 15.717], [-4.664, 4.648, 15.744], [-2.228, 0.781, 17.706], [-8.07, 1.727, 17.713], [-5.913, 5.363, 17.72], [-5.042, 2.403, 17.728], [-2.918, 6.104, 17.697], [-7.211, -1.243, 17.692], [-7.674, 3.951, 19.763], [-4.101, -0.699, 19.685], [-1.887, 3.131, 19.699], [-0.988, 0.07, 19.671], [-6.847, 0.983, 19.709], [-4.7, 4.683, 19.732], [-2.379, 0.845, 21.422], [-7.988, 1.678, 21.756], [-5.868, 5.334, 21.77], [-4.973, 2.373, 21.715], [-2.923, 6.242, 21.819], [-7.328, -1.326, 21.822]]}}, {"contact_face": "(111)", "contact_strains_percent": [-0.7, -6.7], "area_angstrom2": 61.6, "formula": "Ca21Ga55N61Si20", "electron_barrier_eV": 1.3, "hole_barrier_eV": 1.85, "interface_energy_J_per_m2": 0.5, "rough_electron_barrier_at_the_opposite_face_eV": 1.1, "k_mesh": [6, 2, 1], "largest_force_eV_per_angstrom": 0.075, "relaxation_settled": true, "thickest_mixed_layer_angstrom": 2.0, "contact_atoms": 41, "contact_atoms_over_3.6_angstrom_from_the_semiconductors": 21, "structure_from_the_learned_potential": {"lattice_angstrom": [[0.0, 5.523, 0.0], [-11.159, -2.761, 0.0], [2.224, 0.13, 36.494]], "species": ["Ca", "Ca", "Si", "Si", "Si", "Si", "Ca", "Ca", "Ca", "Si", "Ca", "N", "N", "N", "N", "N", "N", "N", "Ga", "Ga", "Ga", "Ga", "Ga", "Ga", "Si", "N", "N", "N", "N", "N", "N", "N", "Ga", "Ga", "Ga", "Ga", "Ga", "Ga", "Ga", "N", "N", "N", "N", "N", "N", "N", "Ga", "Ga", "Ga", "Ga", "Ga", "Ga", "Ga", "N", "N", "N", "N", "N", "N", "N", "Ga", "Ga", "Ga", "Ga", "Ga", "Ga", "Ga", "N", "N", "N", "N", "N", "N", "N", "Ga", "Ga", "Ga", "Ga", "Ga", "Ga", "Ga", "N", "N", "N", "N", "N", "N", "N", "Ga", "Ga", "Ga", "Ga", "Ga", "Ga", "Ga", "N", "N", "N", "N", "N", "N", "N", "Ga", "Ga", "Ga", "Ga", "Ga", "Ga", "Ga", "Ga", "Ga", "Ga", "N", "N", "N", "N", "N", "Ga", "Ga", "N", "Ga", "N", "Ga", "Ca", "N", "Ca", "Si", "N", "Ca", "N", "Si", "N", "N", "Si", "Ca", "Ca", "Si", "Ca", "Si", "Si", "Ca", "Ca", "Ca", "Si", "Si", "Si", "Si", "Ca", "Ca", "Ca", "Ca", "Si", "Si", "Si", "Si", "Ca", "Ca"], "cartesian_positions_angstrom": [[-4.737, 0.852, -15.583], [-10.215, 2.238, -15.513], [-7.684, 0.677, -15.467], [-2.162, -0.439, -15.421], [-6.643, -0.677, -13.848], [-1.209, 3.798, -13.67], [-9.567, -0.426, -13.081], [-4.056, 4.025, -12.604], [-7.209, 2.014, -12.633], [-10.71, 2.376, -12.61], [-1.928, 1.129, -12.502], [-3.24, -0.052, -10.805], [-11.122, 2.676, -10.832], [-9.526, -0.054, -10.732], [-1.669, 2.635, -10.698], [-4.956, 2.764, -10.587], [-7.788, 2.716, -10.478], [-6.377, 0.244, -10.454], [-1.638, 4.487, -10.139], [-11.137, -0.925, -10.097], [-9.462, 1.769, -10.059], [-7.915, -0.889, -10.056], [-3.291, 1.799, -10.011], [-4.856, -0.84, -9.952], [-6.352, 1.888, -9.894], [-1.592, 4.592, -8.164], [-6.353, 1.88, -8.112], [-11.155, -0.946, -8.138], [-9.569, 1.832, -8.107], [-3.208, 1.825, -8.077], [-7.967, -0.902, -8.071], [-4.772, -0.906, -8.03], [-1.586, 2.749, -7.498], [-0.005, 5.506, -7.486], [-6.385, 0.014, -7.439], [-7.989, 2.786, -7.465], [-9.572, -0.009, -7.467], [-3.16, -0.008, -7.443], [-4.763, 2.779, -7.416], [-9.573, -0.002, -5.513], [-6.377, 0.012, -5.496], [-7.971, 2.76, -5.513], [-3.175, -0.003, -5.499], [-4.782, 2.762, -5.485], [-0.002, -0.004, -5.528], [-1.59, 2.76, -5.534], [-0.002, 1.836, -4.876], [-7.975, -0.918, -4.871], [-9.568, 1.839, -4.874], [-4.779, -0.911, -4.864], [-6.381, 1.848, -4.859], [-1.585, 4.594, -4.869], [-3.177, 1.841, -4.868], [0.0, 1.841, -2.917], [-7.971, -0.92, -2.917], [-9.565, 1.841, -2.917], [-4.783, -0.92, -2.917], [-6.377, 1.841, -2.917], [-1.594, 4.602, -2.917], [-3.188, 1.841, -2.917], [-9.565, 0.0, -2.277], [-6.377, 0.0, -2.277], [-7.971, 2.761, -2.277], [-3.188, 0.0, -2.277], [-4.783, 2.761, -2.277], [0.0, 0.0, -2.277], [-1.594, 2.761, -2.277], [-9.565, 0.0, -0.32], [-6.377, 0.0, -0.32], [-7.971, 2.761, -0.32], [-3.188, 0.0, -0.32], [-4.783, 2.761, -0.32], [0.0, 0.0, -0.32], [-1.594, 2.761, -0.32], [0.0, 1.841, 0.32], [-7.971, -0.92, 0.32], [-9.565, 1.841, 0.32], [-4.783, -0.92, 0.32], [-6.377, 1.841, 0.32], [-1.594, 4.602, 0.32], [-3.188, 1.841, 0.32], [0.0, 1.841, 2.277], [-7.971, -0.92, 2.277], [-9.565, 1.841, 2.277], [-4.783, -0.92, 2.277], [-6.377, 1.841, 2.277], [-1.594, 4.602, 2.277], [-3.188, 1.841, 2.277], [-9.565, 0.0, 2.917], [-6.377, 0.0, 2.917], [-7.971, 2.761, 2.917], [-3.188, 0.0, 2.917], [-4.783, 2.761, 2.917], [0.0, 0.0, 2.917], [-1.594, 2.761, 2.917], [-9.534, -0.034, 4.905], [-6.398, 0.003, 4.894], [-7.983, 2.779, 4.959], [-3.155, 0.041, 4.816], [-4.814, 2.784, 4.899], [0.008, -0.04, 4.898], [-1.623, 2.756, 4.922], [0.016, 1.814, 5.466], [-7.944, -0.905, 5.676], [-9.57, 1.792, 5.562], [-4.771, -0.879, 5.523], [-6.393, 1.84, 5.301], [-1.62, 4.616, 5.508], [-3.247, 1.844, 5.515], [-3.937, -0.197, 7.57], [-9.633, -0.126, 8.311], [-1.696, 2.623, 7.784], [-9.607, 1.738, 7.508], [-3.385, 1.775, 7.593], [-1.776, 4.525, 7.546], [-7.901, -0.942, 7.636], [-11.233, -1.017, 7.415], [-4.742, 2.664, 8.861], [-0.077, 5.422, 8.059], [-4.756, -0.896, 9.164], [-8.133, 2.758, 8.367], [-6.461, 1.812, 8.646], [-6.58, -0.118, 8.949], [-2.419, 4.993, 9.894], [-11.21, 2.79, 9.999], [-10.604, 0.806, 11.164], [-9.684, 3.619, 10.209], [-7.098, -0.22, 10.86], [-7.095, 2.145, 11.126], [-1.76, 2.904, 10.881], [-3.419, 2.254, 11.097], [-3.373, 0.777, 11.895], [-9.53, -1.463, 11.899], [-8.069, -0.489, 12.247], [-0.978, 0.914, 12.006], [-5.004, -0.751, 11.796], [-2.028, 3.647, 12.584], [-9.771, -1.886, 14.308], [-6.801, 3.512, 13.987], [-1.218, 2.268, 14.453], [-4.158, 2.047, 14.034], [-2.179, 4.98, 15.137], [-7.703, 0.801, 14.999], [-10.672, 0.884, 15.328], [-5.15, -0.672, 15.179], [-9.761, -0.451, 17.09], [-4.209, 3.605, 17.034], [-7.189, 3.664, 17.196], [-1.592, 2.294, 17.366], [-10.673, 2.312, 18.001], [-5.129, 0.837, 17.88], [-8.091, 0.915, 18.156], [-2.541, 5.026, 18.173], [-7.163, -0.426, 19.907], [-1.553, 3.777, 19.975], [-4.575, 3.636, 20.074], [-10.116, -0.34, 20.263]]}, "structure_relaxed_in_r2scan": {"lattice_angstrom": [[0.0, 5.523, 0.0], [-11.159, -2.761, 0.0], [2.212, 0.244, 36.436]], "species": ["Ca", "Ca", "Si", "Si", "Si", "Si", "Ca", "Ca", "Ca", "Si", "Ca", "N", "N", "N", "N", "N", "N", "N", "Ga", "Ga", "Ga", "Ga", "Ga", "Ga", "Si", "N", "N", "N", "N", "N", "N", "N", "Ga", "Ga", "Ga", "Ga", "Ga", "Ga", "Ga", "N", "N", "N", "N", "N", "N", "N", "Ga", "Ga", "Ga", "Ga", "Ga", "Ga", "Ga", "N", "N", "N", "N", "N", "N", "N", "Ga", "Ga", "Ga", "Ga", "Ga", "Ga", "Ga", "N", "N", "N", "N", "N", "N", "N", "Ga", "Ga", "Ga", "Ga", "Ga", "Ga", "Ga", "N", "N", "N", "N", "N", "N", "N", "Ga", "Ga", "Ga", "Ga", "Ga", "Ga", "Ga", "N", "N", "N", "N", "N", "N", "N", "Ga", "Ga", "Ga", "Ga", "Ga", "Ga", "Ga", "Ga", "Ga", "Ga", "N", "N", "N", "N", "N", "Ga", "Ga", "N", "Ga", "N", "Ga", "Ca", "N", "Ca", "Si", "N", "Ca", "N", "Si", "N", "N", "Si", "Ca", "Ca", "Si", "Ca", "Si", "Si", "Ca", "Ca", "Ca", "Si", "Si", "Si", "Si", "Ca", "Ca", "Ca", "Ca", "Si", "Si", "Si", "Si", "Ca", "Ca"], "cartesian_positions_angstrom": [[-4.636, 0.867, -15.61], [-10.137, 2.258, -15.504], [-7.588, 0.712, -15.51], [-2.064, -0.438, -15.475], [-6.562, -0.613, -13.848], [-1.17, 3.819, -13.696], [-9.512, -0.405, -13.085], [-3.985, 4.033, -12.599], [-7.124, 2.058, -12.622], [-10.669, 2.397, -12.624], [-1.868, 1.146, -12.498], [-3.24, -0.049, -10.799], [-11.124, 2.678, -10.839], [-9.532, -0.053, -10.728], [-1.676, 2.64, -10.679], [-4.965, 2.763, -10.589], [-7.794, 2.717, -10.474], [-6.384, 0.251, -10.454], [-1.634, 4.492, -10.14], [-11.141, -0.923, -10.096], [-9.471, 1.771, -10.065], [-7.923, -0.884, -10.047], [-3.296, 1.796, -10.014], [-4.865, -0.84, -9.963], [-6.358, 1.888, -9.888], [-1.594, 4.593, -8.157], [-6.358, 1.881, -8.106], [-11.156, -0.945, -8.131], [-9.571, 1.833, -8.104], [-3.212, 1.825, -8.071], [-7.97, -0.903, -8.061], [-4.776, -0.907, -8.034], [-1.59, 2.749, -7.502], [-0.007, 5.506, -7.486], [-6.385, 0.012, -7.44], [-7.995, 2.785, -7.462], [-9.575, -0.008, -7.465], [-3.164, -0.009, -7.446], [-4.765, 2.78, -7.417], [-9.574, -0.001, -5.507], [-6.378, 0.012, -5.495], [-7.973, 2.76, -5.509], [-3.178, -0.003, -5.498], [-4.784, 2.763, -5.484], [-0.004, -0.003, -5.523], [-1.593, 2.76, -5.533], [-0.005, 1.837, -4.876], [-7.977, -0.917, -4.872], [-9.571, 1.839, -4.873], [-4.78, -0.912, -4.864], [-6.382, 1.847, -4.858], [-1.587, 4.594, -4.87], [-3.179, 1.841, -4.869], [0.0, 1.841, -2.917], [-7.971, -0.92, -2.917], [-9.565, 1.841, -2.917], [-4.783, -0.92, -2.917], [-6.377, 1.841, -2.917], [-1.594, 4.602, -2.917], [-3.188, 1.841, -2.917], [-9.565, 0.0, -2.277], [-6.377, 0.0, -2.277], [-7.971, 2.761, -2.277], [-3.188, 0.0, -2.277], [-4.783, 2.761, -2.277], [0.0, 0.0, -2.277], [-1.594, 2.761, -2.277], [-9.565, 0.0, -0.32], [-6.377, 0.0, -0.32], [-7.971, 2.761, -0.32], [-3.188, 0.0, -0.32], [-4.783, 2.761, -0.32], [0.0, 0.0, -0.32], [-1.594, 2.761, -0.32], [0.0, 1.841, 0.32], [-7.971, -0.92, 0.32], [-9.565, 1.841, 0.32], [-4.783, -0.92, 0.32], [-6.377, 1.841, 0.32], [-1.594, 4.602, 0.32], [-3.188, 1.841, 0.32], [0.0, 1.841, 2.277], [-7.971, -0.92, 2.277], [-9.565, 1.841, 2.277], [-4.783, -0.92, 2.277], [-6.377, 1.841, 2.277], [-1.594, 4.602, 2.277], [-3.188, 1.841, 2.277], [-9.565, 0.0, 2.917], [-6.377, 0.0, 2.917], [-7.971, 2.761, 2.917], [-3.188, 0.0, 2.917], [-4.783, 2.761, 2.917], [0.0, 0.0, 2.917], [-1.594, 2.761, 2.917], [-9.555, -0.04, 4.869], [-6.388, 0.023, 4.88], [-7.956, 2.744, 4.931], [-3.146, 0.043, 4.797], [-4.836, 2.764, 4.884], [0.001, -0.037, 4.874], [-1.62, 2.762, 4.868], [-0.017, 1.821, 5.461], [-7.938, -0.924, 5.565], [-9.561, 1.794, 5.504], [-4.782, -0.902, 5.492], [-6.379, 1.82, 5.647], [-1.623, 4.594, 5.5], [-3.238, 1.867, 5.493], [-3.8, -0.187, 7.485], [-9.636, -0.13, 8.159], [-1.695, 2.58, 8.069], [-9.632, 1.728, 7.453], [-3.368, 1.77, 7.476], [-1.787, 4.529, 7.5], [-7.92, -0.928, 7.524], [-11.242, -1.0, 7.38], [-4.778, 2.693, 8.551], [-0.091, 5.43, 7.986], [-4.753, -0.874, 9.036], [-8.122, 2.76, 8.203], [-6.42, 1.815, 7.824], [-6.538, -0.042, 8.654], [-2.335, 4.956, 9.818], [-11.103, 2.755, 9.945], [-10.676, 0.82, 11.099], [-9.652, 3.697, 10.051], [-7.076, 0.088, 10.616], [-7.157, 2.361, 11.106], [-1.791, 2.582, 9.999], [-3.336, 2.336, 10.789], [-3.406, 0.97, 11.77], [-9.365, -1.414, 11.733], [-8.02, -0.273, 12.01], [-1.034, 1.048, 11.794], [-4.978, -0.597, 11.504], [-2.09, 3.938, 12.642], [-9.711, -1.77, 14.119], [-6.699, 3.715, 13.854], [-1.158, 2.507, 14.266], [-4.085, 2.134, 13.802], [-2.093, 5.222, 15.175], [-7.639, 0.931, 14.811], [-10.624, 1.046, 15.251], [-5.052, -0.532, 15.086], [-9.677, -0.326, 16.97], [-4.108, 3.738, 16.929], [-7.111, 3.787, 17.07], [-1.493, 2.432, 17.267], [-10.586, 2.442, 17.915], [-5.048, 0.975, 17.773], [-8.014, 1.036, 18.047], [-2.471, 5.144, 18.111], [-7.071, -0.284, 19.815], [-1.476, 3.894, 19.894], [-4.486, 3.77, 20.009], [-10.03, -0.229, 20.174]]}}], "notes_on_the_results": {"notes": ["in cells 2, 3 and 4 one or more of the contact's atoms have at least four N neighbours, as in their nitride, which the mixed layer's thickness can miss; the barrier is that of this reacted interface", "in cells 2 and 4 the two interfaces together hold much more N than the semiconductor's formula gives, as the search could add and remove atoms; a real contact with less N to draw on could have another barrier", "the relaxation of cell 3 stopped before it had settled, so those values aren't a fully relaxed interface's", "at electron barriers under 0.29 eV the Fermi level is inside r²SCAN's own conduction band, whose electrons may hold the barrier up", "in 3 of its 4 cells the two crystals have mixed, so the interface isn't abrupt: the barrier there is that of the mixed layer found, and not of the contact's own crystal and face, and the interface energy includes the heat of that reaction, as far as this thin cell and short search let it go", "the search could add or remove atoms at the chemical potentials given, as if from a reservoir, and the interface energy includes what that gained; had the two crystals been their only source, with pure elements left over, the same cells would give 1.13 J/m², or less if those elements reacted in turn"]}, "run_times": ["structure search with the learned potential PET-MAD, 4 runs (150 to 181 atoms): 774 to 1,004 s each on 16 vCPUs (AMD EPYC).", "r²SCAN relaxation in our DFT code, 4 runs (150 to 181 atoms): 350 to 1,553 s each on 16 vCPUs (AMD EPYC, Intel Xeon).", "r²SCAN single point in our DFT code (181 atoms): 736 s on 16 vCPUs (AMD EPYC).", "r²SCAN single point in our DFT code, 3 runs (150 to 180 atoms): 111 to 221 s each on 16 vCPUs (AMD EPYC)."]}